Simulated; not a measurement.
{"formula": "CaIrF6", "space_group": "R-3", "property": "relaxed structure and formation energy", "method": {"name": "r²SCAN", "program": "Our DFT code, and our DFT code for spin–orbit coupling, in r²SCAN's locally collinear form", "known_error": "On oxides and halides in our tests, it missed measured formation enthalpies by 0.07 eV per atom and volumes by 1% on average. Its competing phases and elements may have used any of our builds. Put on one zero, their energies agreed within 0.13 meV per atom in nine of ten, but about one magnetic run in fifty ended in another state."}, "notes": ["The values with spin–orbit coupling rest on a further run, with no atom moved and the spins started along c. All the others leave it out. In our tests on six compounds, our DFT code and VASP differed by 0.01 eV per atom on average in the coupling's effect on the formation energy.", "The hull is built from a list of measured and predicted phases of these elements, in the same method. Most of those were relaxed by a learned potential and then loosely by DFT, which in a few left the potential's cell as it was.", "In our tests the cohesive energies of 22 transition metals missed by 0.4 eV per atom on average, and a compound carries its elements' errors in proportion.", "The formation energy is relative to fcc Ca, fcc Ir and F₂ molecules.", "Our list of phases has no other structure of this formula, so none was compared.", "The magnetic orders were compared without spin–orbit coupling, which is strong on Ir, and can change which is lowest.", "r²SCAN can choose the wrong magnetic order, or give one to a crystal that really has none."], "caution": "Some of these results are doubtful; see the notes after them.", "structure": {"cell": {"a": 5.291, "c": 14.807}, "sites": [["Ca", "3a", 0, 0, 0], ["Ir", "3b", 0, 0, 0.5], ["F", "18f", -0.042, 0.3238, 0.9107]], "relaxed_in": "r²SCAN", "before_relaxation": {"source": "a calculated one from the Open Quantum Materials Database", "space_group": "R-3", "cell": {"a": 4.969, "c": 14.262}, "sites": [["Ca", "3a", 0, 0, 0], ["Ir", "3b", 0, 0, 0.5], ["F", "18f", 0.0035, 0.3713, 0.9125]]}}, "values": {"formation_energy_eV_per_atom": -2.643, "energy_above_hull_meV_per_atom": 0, "cohesive_energy_eV_per_atom": 4.45, "band_gap_eV": 0.47, "gap_is_direct": false, "least_direct_gap_eV": 0.59, "density_g_per_cm3": 4.81, "volume_Å3_per_atom": 14.95, "magnetic_order": "ferromagnetic", "kind_of_order_is_decided_in_this_method": false, "net_moment_μB_per_formula_unit": 1.0, "formation_energy_with_spin_orbit_eV_per_atom": -2.687, "band_gap_with_spin_orbit_eV": 0.7, "dimensions_of_bonding": 3, "is_polar": false, "nearest_neighbours_Å": {"Ir–F": 1.94, "Ca–F": 2.26}, "neighbours": {"Ca": "6 F at 2.26 Å [CaF₆ octahedron]", "Ir": "6 F at 1.94 Å [IrF₆ octahedron]", "F": "1 Ir at 1.94 Å and 1 Ca at 2.26 Å"}, "shortest_distances_of_other_pairs_Å": {"Ca–Ir": 3.93}, "lowest_mixture_of_other_formulas": [{"formula": "CaF2", "space_group": "Fm-3m", "share_of_atoms": 0.375, "formation_energy_eV_per_atom": -4.245, "structure_is_from": "the Materials Project"}, {"formula": "IrF3", "space_group": "R-3c", "share_of_atoms": 0.333, "formation_energy_eV_per_atom": -1.534, "structure_is_from": "the Materials Project"}, {"formula": "IrF6", "space_group": "Pnma", "share_of_atoms": 0.292, "formation_energy_eV_per_atom": -1.634, "structure_is_from": "the Materials Project"}], "energy_above_that_mixture_meV_per_atom": -63}, "notes_on_the_results": {"notes": ["DFT reaches this structure both by itself and after a learned potential has taken the relaxation's first steps. No distortion of lower symmetry was looked for, except any that an order of spins or orbitals brings, so the crystal may be unstable against one.", "The lowest orders that were compared lie within 1 meV per magnetic atom of each other, so in this method the crystal would order only below about 10 K, if at all, unless other pairs of spins couple more strongly.", "Through its 6 F, Ca shares corners with 6 Ir. Through its 6 F, Ir shares corners with 6 Ca.", "The magnetic order is undecided, since the lowest states are too close to rank with confidence.", "The gap depends on the order: in r²SCAN and on the same k-points, another state, with opposed spins and no net moment, has a gap that is 0.09 eV wider.", "The band gap is indirect, from the zone-boundary point k = (0, 0, 1.5) to Γ. Both edges of the gap belong to the minority spin. The least direct gap within one spin lies at the zone-boundary point k = (0.5, 0, 0.5). Here k is in the reciprocal axes of the conventional cell.", "Without a U, the gap in r²SCAN of a compound with moments on an open d shell can be several times too narrow.", "Spin–orbit coupling takes its largest spin moment from 0.53 to 0.09 μB.", "The two runs' gaps are 0.73 eV with the coupling and 0.49 eV without it, and the gap that is given adds that change to the ground state's own.", "With spin–orbit coupling, Ir's spin density can point many ways within each atom, and r²SCAN has no unique form for that. The run with it takes the locally collinear form, which follows the spin's direction at each point. The gap and Ir's spin can depend strongly on that choice, and on the code. The projected form, which is our DFT code's default and takes only the spin along one axis, tends to give narrower gaps, and the multicollinear form wider ones. None is known to be the most accurate. We haven't tested this form's energies or densities of states against another code."]}, "run_times": {"relaxation_and_ground_state": ["The learned potential PET-MAD, first guess at the structure, which DFT may not use (8 atoms): 10 s on 4 vCPUs (AMD EPYC).", "Our DFT code, r²SCAN single point, 9 runs: from 5 s (8 atoms, 100 k-points, light settings) to 14 s (8 atoms, 400 k-points, spin-polarised) on 4 vCPUs (AMD EPYC), summing to 78 s.", "Our DFT code, r²SCAN single point, 3 runs (16 atoms, spin-polarised): from 7 s (64 k-points, light settings) to 20 s (200 k-points) on 16 vCPUs (AMD EPYC), summing to 35 s.", "Our DFT code, r²SCAN relaxation (8 atoms, 196 k-points, spin-polarised, 7 steps): 9 s on 16 vCPUs (AMD EPYC).", "Our DFT code, r²SCAN relaxation, 2 runs (8 atoms, 98 k-points, spin-polarised): 9 s (2 steps) and 12 s (7 steps) on 4 vCPUs (AMD EPYC).", "Our DFT code, r²SCAN single point with band energies, 2 runs (8 atoms, 400 k-points, spin-polarised): 9 s (bands at 28 k-points) and 12 s (bands at 172 k-points) on 16 vCPUs (AMD EPYC).", "Our DFT code, r²SCAN single point with band energies (8 atoms, 100 k-points, bands at 13 k-points, spin-polarised): 16 s on 4 vCPUs (Intel Xeon).", "Our DFT code, r²SCAN+SOC single point with band energies (8 atoms, 100 k-points, bands at 13 k-points, with a search for the band edges over many further k-points): 63 s on 4 vCPUs (Intel Xeon).", "Together these used 30 vCPU-minutes."]}}